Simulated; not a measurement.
{"formula": "Cd3As2", "space_group": "I4_1/acd", "property": "relaxed structure and ground state", "method": {"name": "RPBE", "program": "dft", "in_general": "The crystal is relaxed with density functional theory in a plane-wave PAW code, using RPBE, a GGA functional, with spin. DFT starts from a learned potential's guess (PET-MAD or PET-OMat) where that lies near the starting structure, and from the starting structure too where the guess goes far. A few collinear magnetic orders are tried wherever a moment survives, and the relaxation keeps the starting symmetry unless such an order lowers it. All this is at 0 K, for perfectly ordered crystals, without zero-point energy, spin–orbit coupling, a Hubbard U or long-range dispersion forces."}, "values": {"volume_Å3_per_atom": 28.08, "density_g_per_cm3": 5.76, "formation_energy_eV_per_atom": -0.108, "band_gap_eV": 0.0, "magnetic_order": "none"}, "structure": {"origin_choice": 2, "cell": {"a": 13.067, "c": 26.308}, "sites": [["Cd", "32g", 0.1059, 0.1418, 0.3222], ["Cd", "32g", 0.1194, 0.1004, 0.0622], ["Cd", "32g", 0.1166, 0.1079, 0.6968], ["As", "16d", 0, 0.25, 0.2483], ["As", "16e", 0.2426, 0, 0.25], ["As", "32g", 0.0056, 0.0023, 0.6268]], "relaxed_in": "RPBE", "starting_structure": "a measured one from the Crystallography Open Database", "before_relaxation": {"space_group": "I4_1/acd", "origin_choice": 2, "cell": {"a": 12.633, "c": 25.427}, "sites": [["Cd", "32g", 0.1078, 0.1383, 0.3225], ["Cd", "32g", 0.1188, 0.1061, 0.0625], ["Cd", "32g", 0.1196, 0.1105, 0.6975], ["As", "16d", 0, 0.25, 0.2507], ["As", "16e", 0.2392, 0, 0.25], ["As", "32g", 0.0079, 0.004, 0.6268]]}}, "measured": ["Measured at 100 K: a = 12.633 Å and c = 25.427 Å (Ali et al., Inorganic Chemistry, 2014; COD 4337945). The relaxed volume is 10.7% larger. In the measured cell, the relaxed fractional coordinates put every atom within 0.08 Å of its measured place."], "notes_on_the_results": {"notes": ["Relaxed Cd₃As₂: space group I4_1/acd, 80 atoms in the primitive cell, 28.08 Å³ per atom, 5.76 g/cm³", "Neighbours: Cd1 has 4 As (3 at 2.73 to 2.77 and 1 at 3.20 Å) [CdAs₄ tetrahedron, uneven bonds, angles 99 to 118°]. Cd2 has 4 As at 2.66 to 3.08 Å and 5 Cd at 3.35 to 3.61 Å [CdAs₄ tetrahedron, uneven bonds, angles 98 to 124°]. Cd3 has 4 As (3 at 2.71 to 2.76 and 1 at 3.14 Å) and 2 Cd at 3.45 and 3.50 Å [CdAs₄ tetrahedron, uneven bonds, angles 99 to 118°]. As1 has 6 Cd (2 at 2.76, 2 at 2.77 and 2 at 2.97 Å). As2 has 6 Cd (2 at 2.66, 2 at 2.71 and 2 at 3.20 Å). As3 has 6 Cd (4 at 2.68 to 2.74 and 2 at 3.08 to 3.14 Å).", "Formation energy: −0.108 eV per atom, from hcp Cd (space group P6_3/mmc) and grey As (space group R-3m).", "Magnetism: no moments. No lower state came from starting with parallel spins.", "Band gap (RPBE): none, or under 0.05 eV, as the valence and conduction bands touch or nearly do. The density of states at the Fermi level, averaged over about 0.1 eV, is under 0.02 per eV per atom."]}, "run_times": {"this_calculation": ["The learned potential PET-MAD, first guess at the structure, which DFT may not use (80 atoms): 16 s on 4 vCPUs (AMD EPYC).", "RPBE single point, 5 runs (80 atoms): from 28 s (16 k-points, light settings) to 96 s (75 k-points) on 16 vCPUs, summing to 5.5 min.", "RPBE relaxation (80 atoms, 3×3×3 k-mesh, 5 steps): 2.1 min on 16 vCPUs (Intel Xeon).", "RPBE single point with band energies, 2 runs (80 atoms, 3×3×3 k-mesh): 63 s (bands at 3 k-points) and 3.0 min (bands at 37 k-points) on 16 vCPUs (AMD EPYC).", "Together these used 3.1 vCPU-hours."]}}